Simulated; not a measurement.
{"formula": "Sr3Mn2O6", "space_group": "R-3c", "property": "lattice thermal conductivity", "of": {"temperature_K": 300}, "method": {"name": "the phonons' Boltzmann equation with three-phonon, four-phonon and isotope scattering but none by spins, and wave-like tunnelling between branches, on forces from r²SCAN+U", "program": "The DFT code, phono3py 4.13 and FourPhonon 1.3, with our own scripts for the force constants", "known_error": "In our test of r²SCAN near 300 K on 44 crystals that are bonded in three dimensions, it lay typically 13% above single crystals' measured values and 50% above polycrystals', and one in ten was off by a factor of 2. None of those was a metal or a magnet, or held hydrogen."}, "notes": ["The crystal is taken as perfectly ordered, and any mixing of its elements on one kind of site, as in a solid solution, would usually lower the conductivity, and greatly if their masses differ widely.", "The conductivity is a mean over directions, for the perfect lattice as it is at 0 K, whether or not that survives to this temperature.", "The force constants were fitted to the forces in 64 randomly displaced supercells, with Born charges found by perturbation theory with PBEsol+U, on the crystal as relaxed in that, with a U of 3.9 eV on Mn.", "The forces are those of the ferrimagnetic state that was calculated, at 0 K. Heat that the spins carry is left out, and so is their scattering of phonons. That scattering would lower the lattice's part, above all where the spins are disordered. In our test at 300 K, MnF₂, MnO and MnTe, and NiO and Fe₂O₃ with a U, came out at 0.7 to 1.4 times their measured conductivities, but Cr₂O₃ at 3.4 times.", "The strongest bonds set the cubic forces' share, which says little of a loosely held atom.", "The carriers' medians are weighted by the heat that each mode carries, and that of the free path needn't be the product of the other two. These medians follow whichever modes still carry the heat, so more scattering can raise them.", "Branches are counted from the lowest at each wavevector.", "The phonons' mesh has 375 wavevectors, and a listed mode's share of the heat is that of all its equivalent wavevectors together. The modes nearest Γ also stand for the longer waves that the mesh misses, so their shares, and those of the lowest frequencies, depend on the mesh.", "Tunnelling between branches is in the conductivity, and is left out of the shares of the heat and of the medians.", "An element's sites are numbered in the order in which the structure lists them.", "The heat capacity and the diffusivity too are the vibrations' alone.", "Wavevectors q are in the reciprocal axes of the conventional cell.", "The remaining notes are on the crystal's structure and ground state.", "In our tests on oxides, the gap in r²SCAN with a U missed measured ones by 0.5 eV on average, and was about as often too wide as too narrow.", "r²SCAN+U can choose the wrong magnetic order, or give one to a crystal that really has none."], "caution": "The crystal's structure or ground state is in some doubt; see the notes after the results.", "values": {"conductivity_W_per_m_K": 5.8, "conductivity_by_axis_W_per_m_K": {"a": 5.0, "b": 5.0, "c": 7.3}, "isotopically_pure_conductivity_W_per_m_K": 5.8, "conductivity_in_100_nm_grains_W_per_m_K": 4.1, "conductivity_by_axis_within_one_100_nm_grain_W_per_m_K": {"a": 3.5, "b": 3.5, "c": 5.2}, "frequency_below_which_heat_is_carried_in_100_nm_grains_cm-1": {"50%": 88, "90%": 245}, "percent_of_heat_by_the_lowest_three_branches_in_100_nm_grains": 62, "lattice_thermal_diffusivity_mm2_per_s": 2.3, "isochoric_heat_capacity_MJ_per_m3_K": 2.57, "heat_carriers": {"median_free_path_nm": 32, "median_speed_km_per_s": 3.4, "median_lifetime_ps": 7.8, "percent_of_heat_capacity_that_carries_half_the_heat": 0.79}, "frequency_below_which_heat_is_carried_cm-1": {"50%": 68, "90%": 201}, "percent_of_heat_by_frequency_cm-1": {"0 to 50": 28, "50 to 100": 43, "100 to 150": 11, "150 to 200": 8, "200 to 250": 4, "250 to 300": 2, "over 300": 4}, "percent_of_heat_by_branch": {"1": 20, "2": 27, "3": 26, "4": 3, "5": 1, "6": 0, "7 to 66": 23}, "modes_that_carry_the_most_heat": [{"branch": 3, "at": "q = (1/5, 0, 0)", "equivalent_wavevectors": 6, "frequency_cm-1": 51, "speed_km_per_s": 6.2, "lifetime_ps": 20, "percent_of_heat": 6.5}, {"branch": 3, "at": "q = (0, 0, 1/5)", "equivalent_wavevectors": 2, "frequency_cm-1": 43, "speed_km_per_s": 6.8, "lifetime_ps": 48, "percent_of_heat": 4.7}, {"branch": 2, "at": "q = (1/5, 0, 0)", "equivalent_wavevectors": 6, "frequency_cm-1": 29, "speed_km_per_s": 3.5, "lifetime_ps": 43, "percent_of_heat": 4.6}, {"branch": 2, "at": "q = (1/5, 0, 1/5)", "equivalent_wavevectors": 6, "frequency_cm-1": 41, "speed_km_per_s": 3.9, "lifetime_ps": 35, "percent_of_heat": 3.6}, {"branch": 2, "at": "q = (0, 1/5, 1/5)", "equivalent_wavevectors": 6, "frequency_cm-1": 40, "speed_km_per_s": 3.9, "lifetime_ps": 33, "percent_of_heat": 3.4}, {"branch": 3, "at": "q = (1/5, 0, 1/5)", "equivalent_wavevectors": 6, "frequency_cm-1": 62, "speed_km_per_s": 5.8, "lifetime_ps": 13, "percent_of_heat": 2.8}, {"branch": 1, "at": "q = (1/5, 0, 0)", "equivalent_wavevectors": 6, "frequency_cm-1": 27, "speed_km_per_s": 3.3, "lifetime_ps": 30, "percent_of_heat": 2.7}, {"branch": 3, "at": "q = (0, 1/5, 1/5)", "equivalent_wavevectors": 6, "frequency_cm-1": 61, "speed_km_per_s": 5.8, "lifetime_ps": 12, "percent_of_heat": 2.6}], "heat_capacity_weighted_anharmonic_linewidth_percent_of_frequency": 1.8, "cubic_forces_at_classical_thermal_displacements_percent_of_harmonic": 14, "four_phonon_percent_of_heat_carrying_phonons_scattering": 4, "tunnelling_percent_of_conductivity": 8}, "structure": {"cell": {"a": 9.598, "c": 10.99}, "sites": [["Sr", "18e", 0.3626, 0, 0.25], ["Mn", "6a", 0, 0, 0.25], ["Mn", "6b", 0, 0, 0], ["O", "36f", 0.0198, 0.1696, 0.394]], "relaxed_in": "r²SCAN+U (U = 1.7 eV on Mn)", "starting_structure": "a guess, made by putting other elements into another crystal's structure, and relaxing or resizing it with learned potentials"}, "ground_state": {"method": "r²SCAN+U", "program": "dft", "energy_above_hull_meV_per_atom": 4, "magnetic_order": "ferrimagnetic", "kind_of_order_is_decided_in_this_method": false}, "notes_on_the_results": {"notes": ["The conductivity would be 4% higher without four-phonon scattering, and unchanged in the relaxation-time approximation.", "Our own correction for the longest sound waves, which phono3py's mesh samples poorly, gives 14% of the conductivity.", "The grains' walls are taken to scatter every phonon. The conductivity in grains includes 0.47 W/(m K) of tunnelling, which was calculated again with the walls' scattering added to the modes' widths. The values by axis within one grain include tunnelling.", "Tunnelling isn't calculated again for the mean values without four-phonon scattering and with one isotope of each element, but is held at 0.47 W/(m K).", "By the fitted force constants, the lowest optical mode at Γ is 120 cm⁻¹, with 97% of its kinetic energy on Sr; and the lowest mode of the waves that double the cell, at q = (1/2, 0, 1/2), is 82 cm⁻¹, moving the atoms mostly perpendicular to c, with 65% of its kinetic energy on Sr, 21% on Mn (14% on Mn1) and 14% on O. A mode can be low because its atoms are heavy, so these shares needn't show which atom is held most loosely.", "A separate calculation of its harmonic spectrum, by frozen waves, found no imaginary mode at its own wavevectors.", "The remaining notes are on the crystal's structure and ground state.", "The magnetic order is undecided, since the lowest states are too close to rank with confidence."]}, "run_times": {"this_property": ["Drawing of randomly displaced supercells: 3 s on 4 vCPUs (AMD EPYC).", "r²SCAN+U single point, 68 runs (spin-polarised): from 21 s (66 atoms, 2×2×2 k-mesh) to 1.9 min (110 atoms, 2×2×2 k-mesh) on 16 vCPUs, summing to 55 min.", "PBEsol+U single point, 2 runs (22 atoms, spin-polarised): 17 s (54 k-points) and 28 s (128 k-points) on 4 vCPUs (AMD EPYC).", "PBEsol+U relaxation (22 atoms, 54 k-points, spin-polarised, 5 steps): 12 s on 16 vCPUs (AMD EPYC).", "PBEsol+U single point with band energies, 4 runs (22 atoms, 128 k-points, spin-polarised): from 14 s (bands at 19 k-points) to 18 s (bands at 38 k-points) on 16 vCPUs (AMD EPYC), summing to 65 s.", "PBEsol+U DFPT permittivity and Born charges with their ground state (22 atoms, 54 k-points, further k-points of its own for the field's response, spin-polarised): 44 s on 16 vCPUs (AMD EPYC).", "phono3py and FourPhonon, phonon Boltzmann transport with three-phonon scattering and randomly sampled four-phonon processes, after a fit of force constants to given forces (22 atoms, 375 three-phonon q-points): 4.4 min on 16 vCPUs (Intel Xeon).", "Together these used 16 vCPU-hours."]}}